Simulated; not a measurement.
{"step": "CpH* → (Cp)* + H*", "abbreviations": {"CpH": "cyclopentadiene, C5H6", "Cp": "cyclopentadienyl, C5H5"}, "face": "HfSi(210)", "about": "Part of a network of reactions for the thermal atomic layer deposition of HfSi on itself. The slab was cut from the crystal at rev-vdW-DF2's lattice (a = 6.878, b = 3.778, c = 5.234 Å), and is 6.0 Å thick, with its lowest 42% of atoms held and Si outermost. In rev-vdW-DF2 it had the lowest surface energy of 39 endings of 9 low-index faces that aren't polar, each in its smallest cell, at chemical potentials midway between those of the film's equilibria with its two neighbouring solids. In rev-vdW-DF2's tests of this slab with Cl, CO and an adatom, a finer k-mesh than the energies' moved an energy of adsorption by up to 0.004 eV (0.2%), a wider cell (where the site was the same) by 0.009 eV (0.5%), and more held layers by 0.07 eV (4.1%), where the percentages are of those energies' mean size.", "method": "Plane-wave PAW DFT in our DFT code. rev-vdW-DF2 made the structures and vibrations, from starts that learned potentials proposed, and r²SCAN+rVV10, optB88-vdW and RPBE are single points on those structures. optB88-vdW is close kin to rev-vdW-DF2, so their agreement shows little, and RPBE has no dispersion, so it binds large fragments too weakly. A star marks what is adsorbed. Each fragment is alone in its cell on a clean face, where a film that grows is crowded and rough. Energies are electronic, with no zero-point energy unless they say so. The slab is Hf24Si24, with its lowest 20 atoms held, in a cell of 1.07 nm² by 22.5 Å, with a dipole correction. Its k-mesh is 2×2 shifted for structures and 3×3 for energies, which are extrapolated from a Gaussian smearing of 0.2 eV. Each energy had a search for lower electronic states. rev-vdW-DF2's also tested for a magnet, and the other methods have spin only where it found one. Wavenumbers are with the slab held still, so by the reduced mass the stretch of a bond to one of its atoms is too low, by up to about half where that atom is much the lighter. Reactants and products are each at their lowest found, and apart, from runs that aren't among those timed here. Free molecules and solids were relaxed in rev-vdW-DF2 too, in cells and meshes of their own, and each method has one cutoff for them and the slab. Atoms count as bonded within 1.22 times the sum of their covalent radii plus 0.1 Å, and hollows of different stacking aren't told apart.", "search": "The learned potential PET-MAD began 18 scans and 40 guesses with the bonds half made, and refined the lowest, which it also tried at 24 other places. Another learned potential climbed from 32 copies of the lowest tops. DFT tried 4 of the lowest paths, and a lower one may exist. Moves between sites and conformers are taken to be faster than the step. One calculator jumped between all these structures, which is the likely cause of any warning on its trajectory's energy.", "known_errors": ["Against 15 barriers of small molecules on Ru, Rh, Ir and NiAl, derived from measurements (three are those of functionals that match molecular beams, one of them RPBE), the mean absolute error was 0.41 eV (46% of the mean size) in rev-vdW-DF2, 0.50 (55%) in r²SCAN+rVV10, 0.35 (39%) in optB88-vdW and 0.16 (18%) in RPBE. On average rev-vdW-DF2 put the 7 from the gas 0.56 eV (77%) too low, the 5 splittings on the surface 0.29 eV (31%) too low and the 3 recombinations 0.28 eV (22%) too high. In rev-vdW-DF2, 29 differences between them of over 0.2 eV (0.87 on average) were 58% off, and 86% had the right sign. So rev-vdW-DF2 missed our pass mark (0.2 eV and 25%, with differences under 50% off and 85% right in sign). RPBE met it. Trends between faces are barely tested. No measured case had a halogen, a precursor or a large ligand, or was on Mo or a silicide.", "A random 162 steps were searched again on PET-MAD alone, about three times as hard and from another seed. In rev-vdW-DF2 its top was over 0.1 eV lower (about 14% of a typical barrier) in 24, and that much higher in 11. Only 10 of the lower ones were converged saddles that lead to the products, and those were at most 0.5 eV lower.", "As a test of the program alone, VASP made r²SCAN+rVV10 single points on the same structures for 1099 steps of smaller fragments without spin. Its barriers differed from our DFT code's by a mean 0.004 eV (0.6% of their mean size), and by at most 0.03."], "outcome": "The top is a saddle that was converged on DFT's forces, with a negative curvature along its mode. DFT relaxations from its two sides gave the structures before and after it. Those could stop at 0.05 eV/Å, so either may be a shelf and no true minimum. The saddle's mode hardly changes the reacting C–H distance, so it's mainly another motion, such as a turn, a slide or an approach to the slab.", "top_above_the_reactants_eV": {"rev-vdW-DF2": 0.39, "r²SCAN+rVV10": 0.45, "optB88-vdW": 0.36, "RPBE": 0.22, "range": "0.23 eV, 65% of their mean size (0.09 eV without RPBE)"}, "top_above_the_free_molecule_eV": {"rev-vdW-DF2": -0.77, "r²SCAN+rVV10": -0.79, "optB88-vdW": -0.76, "RPBE": 0.31, "range": "1.10 eV, 167% of their mean size (0.03 eV without RPBE)", "signs": "differ, but only by RPBE's"}, "reaction_energy_eV": {"rev-vdW-DF2": -0.66, "r²SCAN+rVV10": -0.66, "optB88-vdW": -0.71, "RPBE": -0.77, "range": "0.11 eV, 16% of their mean size (0.05 eV without RPBE)", "signs": "agree"}, "rates": {"about": "By transition-state theory, at kT/h over the highest in free energy of the top and the two sides, with no tunnelling, diffusion or count of equivalent paths. Where two fragments meet, a constant is per site, and is to be multiplied by both coverages. The adsorbate's atoms vibrate harmonically on a rigid slab, with imaginary modes and those under 50 cm⁻¹ raised to that, which understates the entropy of what is loosely bound.", "°C": [200, 300, 400], "forward": {"rev-vdW-DF2_zero_point_change_to_the_top_eV": -0.03, "rev-vdW-DF2_prefactor_over_the_top_at_300_°C_per_s": "1.5e+13", "log10_rate_constant_per_s": {"rev-vdW-DF2": [9.2, 9.9, 10.4], "r²SCAN+rVV10": [8.6, 9.4, 10.0], "optB88-vdW": [9.5, 10.2, 10.7], "RPBE": [11.0, 11.4, 11.7], "range": [2.4, 2.0, 1.7], "range_without_RPBE": [0.9, 0.8, 0.7]}}, "backward": {"rev-vdW-DF2_zero_point_change_to_the_top_eV": 0.05, "rev-vdW-DF2_prefactor_over_the_top_at_300_°C_per_s": "5.0e+12", "log10_rate_constant_per_s": {"rev-vdW-DF2": [1.0, 3.0, 4.5], "r²SCAN+rVV10": [0.4, 2.6, 4.1], "optB88-vdW": [0.8, 2.9, 4.3], "RPBE": [1.6, 3.5, 4.9], "range": [1.2, 0.9, 0.8], "range_without_RPBE": [0.6, 0.4, 0.4]}}, "from_the_gas": {"about": "Of an ideal gas that is trapped at every collision, and then either leaves or takes this step, on 15 sites a nm².", "collisions_per_site_and_s_at_10_Pa": [9900.0, 9000.0, 8300.0], "log10_chance_per_collision": {"rev-vdW-DF2": [0.0, 0.0, 0.0], "r²SCAN+rVV10": [0.0, 0.0, 0.0], "optB88-vdW": [0.0, 0.0, 0.0], "RPBE": [-8.2, -7.5, -7.0], "range": [8.2, 7.5, 7.0], "range_without_RPBE": [0.0, 0.0, 0.0]}}}, "in_rev-vdW-DF2": {"apart": {"CpH*": "C to 1 Hf (×2); C to 2 Hf; C to 1 Si", "(Cp)*": "C to 1 Hf (×5)", "H*": "H to 2 Hf"}, "along_the_path": {"before": {"eV_against_the_top_on_the_structures_mesh": -0.24, "parting_C7–H9_Å": 1.11, "bonded": "C to 1 Hf (×3); C to 1 Hf and 1 Si"}, "top": {"eV_against_the_top_on_the_structures_mesh": 0.0, "parting_C7–H9_Å": 1.13, "bonded": "C to 1 Hf (×5)"}, "after": {"eV_against_the_top_on_the_structures_mesh": -0.89, "parting_C7–H9_Å": 2.44, "bonded": "C to 1 Hf (×5); H to 2 Hf and 1 Si"}}, "at_the_top": {"bonds_to_the_slab_Å": {"C1–Hf(s)": [2.55], "C3–Hf(s)": [2.6], "C5–Hf(s)": [2.5], "C7–Hf(s)": [2.58], "C10–Hf(s)": [2.46]}, "own_bonds_Å": {"C1–C3": 1.43, "C3–C5": 1.4, "C5–C7": 1.51, "C1–C10": 1.41, "C7–C10": 1.51}, "bader_charge_e": -0.4, "bader_charges_e": {"C1": -0.13, "C3": -0.11, "C5": -0.2, "C7": -0.06, "C10": -0.2}, "work_function_eV": {"clean": 4.4, "with_it": 3.69}, "d_band_centre_of_the_bonded_atoms_when_clean_eV": 1.36, "largest_move_of_a_slab_atom_Å": 0.57, "wavenumbers_cm-1": "199i 75 85 113 199 246 324 542 711 730 764 794 827 839 885 900 937 1023 1039 1049 1064 1197 1246 1336 1367 1385 1434 2580 2872 3123 3131 3144 3150", "structure_Å": "C1 0.00 0.00 2.37; H2 0.00 1.09 2.44; C3 1.17 -0.82 2.38; H4 2.19 -0.44 2.47; C5 0.81 -2.16 2.26; H6 1.48 -3.02 2.33; C7 -0.69 -2.27 2.40; H8 -1.01 -2.76 3.34; H9 -1.15 -2.92 1.60; C10 -1.14 -0.82 2.31; H11 -2.16 -0.50 2.48; Hf(s) -0.07 -1.21 0.13"}}, "notes": ["No barrier was sought between the gas and its adsorbed state."], "run_times": ["a search for a fragment's poses with the learned potential PET-MAD (59 atoms): 338 s on 16 vCPUs (Intel Xeon).", "a search for a step's saddles with the learned potential PET-MAD (59 atoms): 1,014 s on 16 vCPUs (AMD EPYC).", "rev-vdW-DF2 search for a saddle and its ends in our DFT code, with the learned potential PET-MAD choosing the steps, 2 runs (59 atoms): 716 to 1,236 s each on 16 vCPUs (Intel Xeon).", "rev-vdW-DF2 relaxation of a slab in our DFT code (48 atoms): 69 s on 16 vCPUs (Intel Xeon).", "rev-vdW-DF2 single point on a slab in our DFT code, with a search for lower electronic states, 3 runs (48 to 59 atoms): 25 to 248 s each on 16 vCPUs (AMD EPYC, Intel Xeon).", "r²SCAN+rVV10 single point on a slab in our DFT code, with a search for lower electronic states, 2 runs (48 to 59 atoms): 90 to 114 s each on 16 vCPUs (AMD EPYC).", "optB88-vdW single point on a slab in our DFT code, with a search for lower electronic states, 2 runs (48 to 59 atoms): 36 to 50 s each on 16 vCPUs (AMD EPYC).", "RPBE single point on a slab in our DFT code, with a search for lower electronic states, 2 runs (48 to 59 atoms): 24 to 54 s each on 16 vCPUs (AMD EPYC, Intel Xeon).", "searches for saddles and their ends with a learned potential, and not DFT (59 atoms): 24 s on one shared H100.", "rev-vdW-DF2 force constants of an adsorbate by finite differences in our DFT code, 2 runs (59 atoms): 340 to 531 s each on 16 vCPUs (AMD EPYC)."]}